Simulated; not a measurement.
{"formula": "Ge2SeS", "space_group": "Pmc2_1", "property": "point defect", "of": {"defect": "interstitial Se"}, "method": {"name": "r²SCAN+rVV10 supercell at one k-point, searched from several starting structures in PBEsol, corrected for its size, and set against HSE06's band edges", "program": "VASP 6.6.1, with our DFT code for the band edges and the permittivity, and pydefect 0.10.1 for the correction", "known_error": "This sort of defect wasn't checked systematically, but donors' levels deeper than 0.1 eV were 0.4 eV from measured ones on average, and anion vacancies' 0.6 eV; formation energies were 0.5 eV off for Schottky and Frenkel pairs, nearly all in halides, and a like calculation of neutral oxygen vacancies was 0.8 eV off."}, "notes": ["Charges from +2 to −2 were calculated, in a supercell of 48 atoms whose images lie 9.7 Å apart. There, at one mean-value k-point, away from Γ, VASP relaxed 21 defect structures with PBEsol, and then, with r²SCAN+rVV10, the best at each charge that the defect held. A relaxation stops, often at its first step in the second functional, once it is predicted to gain under 4 meV more in the first or 8 meV in the second, and that gain is counted. One that runs out of steps may have up to 50 meV left. The size correction (after Kumagai and Oba) uses a static permittivity of 17 to 22 by axis.", "Each charge's spin was chosen in PBEsol, at a k-point that splits degenerate levels, so a higher one may be the true one. Only its likeliest places were calculated, so a lower one may have been missed. Only the nearest neighbours are listed, so longer bonds may be left out.", "The remaining notes are on the crystal's structure and ground state.", "The gap in r²SCAN+rVV10 is typically 20 to 30% too narrow, by our tests."], "caution": "Some of these results are doubtful; see the notes after them.", "structure": {"cell": {"a": 3.703, "b": 4.499, "c": 10.748}, "sites": [["Ge", "2a", 0, 0.1086, 0], ["Ge", "2b", 0.5, 0.3558, 0.2485], ["Se", "2a", 0, 0.2617, 0.7685], ["S", "2b", 0.5, 0.2392, 0.4682]], "relaxed_in": "r²SCAN+rVV10", "starting_structure": "a calculated one from the Materials Project"}, "values": {"stable_charges": null, "transition_levels": null, "formation_energy_with_fermi_level_at_valence_band_top_eV": null, "formation_energy_with_fermi_level_in_mid_gap_eV": null}, "ground_state": {"method": "r²SCAN+rVV10", "program": "our DFT code", "energy_above_hull_meV_per_atom": 31, "magnetic_order": "none"}, "notes_on_the_results": {"notes": ["The band edges are HSE06's, by our DFT code, 1.6 eV apart. Aligned by the mean electrostatic potential, HSE06's valence-band top lies 0.11 eV below r²SCAN+rVV10's, and its conduction-band bottom 0.21 eV above r²SCAN+rVV10's, whose gap is 1.24 eV with the supercell's settings. Unless it is said below, a deep level stays put while those edges move, so its depth changes by that edge's shift.", "The defect's levels aren't settled, since at a charge of −2 the whole cell rearranged. Started from the same rearrangement, the perfect supercell gains nothing that matters in PBEsol, so the rearrangement is the defect's own, and reaches too far for this cell.", "The study goes on without counting those runs of the defect, so none of the numbers below is settled. That leaves no calculated state at a charge of −2, though one there may be stable. It may lie far lower, so any formation energy below may be far too high, and any charge beyond those that were calculated is a guess. As the Fermi level rises through the gap, the defect's charge goes from +2 to 0. (+2/0) lies 0.24 eV above the valence-band top and 1.32 eV below the conduction-band bottom. It takes more than one electron at once (negative U), and there the charge +1 lies 0.18 eV higher.", "At a charge of 0, it has 1 Se at 2.38 Å, 3 Ge at 2.59 to 2.83 Å and 1 S at 2.73 Å, and one Se atom has moved 1.1 Å away from it. At a charge of +2, it has 2 Ge at 2.38 to 2.79 Å, 1 Se at 2.49 Å and 1 S at 2.72 Å, and one Ge atom has moved 1.5 Å away from it.", "Formation energy, not settled: 2.21 eV with the Fermi level in mid-gap (1.73 eV at the valence-band top and 2.21 eV at the conduction-band bottom), under the conditions of growth that favour the defect most, with a chemical potential, counted from the element at 0 K, of −0.48 eV for Se, in equilibrium with solid GeS₂ from the Materials Project and solid GeSe from Alexandria. These energies put the crystal 31 meV per atom above its competing phases of other formulas, so it is taken as level with them, which narrows the chemical potentials' range or fixes them.", "At a charge of +2 the defect can capture an electron from the conduction-band bottom, which frees 1.14 eV. Its luminescence isn't settled, since its levels aren't, so these numbers are only for information. The atoms then rearrange, by 28.8 amu^½ Å in mass-weighted distance, and give 0.56 eV to phonons, so the emission peaks at 0.57 eV. Of that relaxation, 0.05 eV is the correction for the cell's size, mostly for the ions' polarisation beyond it. The motion and its forces are only those within the cell. An atom moves by 1.5 Å or more, so that distance is too long if a like site lies nearer. By the forces that set off that motion, the phonons' mean energy is 11 meV, and so the Huang–Rhys factor is 51. That makes the band 0.19 eV wide at half its height in the cold, and 0.40 eV at 300 K. The two states' parabolas cross 0.15 eV up, which is the classical barrier to capture without light. Any error in HSE06's gap passes into these energies. This capture is at the level (+2/+1), 0.42 eV above the valence-band top and 1.14 eV below the conduction-band bottom. That isn't among the levels above, since the state at a charge of +1 misses being stable by 0.18 eV where it comes nearest. In that state, with one unpaired electron and 47% of the atoms' spin on five Se and three Ge, it has 1 Se at 2.38 Å, 3 Ge at 2.63 to 2.87 Å and 1 S at 2.76 Å, and one Se atom has moved 1.2 Å away from it.", "At a charge of −2 at least one starting structure didn't settle, or rearranged the whole cell, and is left out. That near the valence-band top, and at so high a charge, (+2/0) may not lie in the gap at all, given the error of the correction for the cell's size.", "These further numbers aren't settled. A state at a charge of −2 isn't counted, since the whole cell rearranged. If it is counted, then by r²SCAN+rVV10's own states, at +2, +1, 0 and −2, (0/−2) lies 0.49 eV below the conduction-band bottom."]}, "run_times": {"this_property": ["Our DFT code, r²SCAN single point, 2 runs (8 atoms): 10 s (60 k-points) and 10 s (210 k-points) on 4 vCPUs (Intel Xeon 6975P-C).", "Our DFT code, r²SCAN single point with band energies, 5 runs (8 atoms): from 6 s (60 k-points, bands at 10 k-points) to 17 s (60 k-points, bands at 84 k-points) on 4 vCPUs, summing to 50 s.", "Our DFT code, HSE06 single point with band energies (8 atoms, 96 k-points, bands at 4 k-points): 69 s on 16 vCPUs (AMD EPYC).", "Our DFT code, r²SCAN DFPT Γ-point phonons, permittivity and Born charges with their ground state (8 atoms, 120 k-points, 360-point k-mesh for the density and further k-points of its own for the field's response): 1.8 min on 16 vCPUs (AMD EPYC).", "pydefect, finite-size charge corrections, 18 runs: 2 to 4 s each on 4 vCPUs, summing to 54 s.", "Its runs, timed or not, include those on the perfect crystal, and any on an element, but not those behind its hull of competing phases."]}}